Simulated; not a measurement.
{"formula": "CaNiGa2", "space_group": "Cmcm", "property": "shifts of the vibrations at Γ with pressure", "method": {"name": "harmonic modes at Γ, from force constants by perturbation theory in r²SCAN, in cells with 2% less and more volume, with the shape and atoms relaxed", "program": "The DFT code, with our own scripts for the modes and their slopes", "known_error": "In our only test on a metal, Sb, the slope was nearly twice the measured one, while in 14 insulators without moments, half of 62 measured slopes, all under 10 cm⁻¹ per GPa, were met within 0.4."}, "notes": ["A Grüneisen parameter is −d ln ν/d ln V, and a slope is that times the frequency over the bulk modulus, both at zero pressure and 0 K.", "In our tests, two codes' Grüneisen parameters differed by up to 0.15 for lines above 170 cm⁻¹, and mostly by up to 0.4 for those from 90 to 150, and none under 90 was compared. For a line near 90 cm⁻¹ that pressure softens fast, they were −5.9 and −4.4.", "In our tests on 20 non-magnetic metals in r²SCAN, 1.5 times the k-points along each axis changed the highest line's Grüneisen parameter by 3% or less in 18, and by 10 and 14% in the other two.", "The k-points can move a metal's low modes far: in our tests a denser mesh raised one by half in one metal, and made a large imaginary one real in another."], "caution": "Some of these results are doubtful; see the notes after them.", "values": {"highest_mode_slope_cm-1_per_GPa": 3.3, "highest_mode_gruneisen_parameter": 0.9, "least_gruneisen_parameter_of_modes_from_50_cm-1": 0.3, "modes": [{"frequency_cm-1": 99, "symmetry": "B1u", "allowed_in": "infrared", "gruneisen_parameter": 1.8, "slope_cm-1_per_GPa": 2.8, "kinetic_energy_and_motion": "Ga 85%"}, {"frequency_cm-1": 109, "symmetry": "B3g", "allowed_in": "Raman", "gruneisen_parameter": 0.3, "slope_cm-1_per_GPa": 0.5, "kinetic_energy_and_motion": "Ga 85%, Ni 15%"}, {"frequency_cm-1": 115, "symmetry": "Ag", "allowed_in": "Raman", "gruneisen_parameter": 0.5, "slope_cm-1_per_GPa": 0.9, "kinetic_energy_and_motion": "Ga 66%, Ca 20%"}, {"frequency_cm-1": 119, "symmetry": "B1g", "allowed_in": "Raman", "gruneisen_parameter": 0.8, "slope_cm-1_per_GPa": 1.6, "kinetic_energy_and_motion": "Ga 54%, Ni 34%"}, {"frequency_cm-1": 129, "symmetry": "B3g", "allowed_in": "Raman", "gruneisen_parameter": 0.9, "slope_cm-1_per_GPa": 1.8, "kinetic_energy_and_motion": "Ga 86%"}, {"frequency_cm-1": 133, "symmetry": "Au", "allowed_in": "neither Raman nor infrared", "gruneisen_parameter": 1.4, "slope_cm-1_per_GPa": 2.8, "kinetic_energy_and_motion": "Ga 100%"}, {"frequency_cm-1": 141, "symmetry": "B1g", "allowed_in": "Raman", "gruneisen_parameter": 2.5, "slope_cm-1_per_GPa": 5.6, "kinetic_energy_and_motion": "Ca 84%"}, {"frequency_cm-1": 141, "symmetry": "Ag", "allowed_in": "Raman", "gruneisen_parameter": 1.4, "slope_cm-1_per_GPa": 3.1, "kinetic_energy_and_motion": "Ni 70%, Ga 29%"}, {"frequency_cm-1": 152, "symmetry": "B1u", "allowed_in": "infrared", "gruneisen_parameter": 1.8, "slope_cm-1_per_GPa": 4.4, "kinetic_energy_and_motion": "Ca 69%, Ga 20%"}, {"frequency_cm-1": 159, "symmetry": "B3u", "allowed_in": "infrared", "gruneisen_parameter": 2.6, "slope_cm-1_per_GPa": 6.6, "kinetic_energy_and_motion": "Ca 82%"}, {"frequency_cm-1": 159, "symmetry": "B2u", "allowed_in": "infrared", "gruneisen_parameter": 1.8, "slope_cm-1_per_GPa": 4.6, "kinetic_energy_and_motion": "Ni 63%, Ga 35%"}, {"frequency_cm-1": 175, "symmetry": "B2g", "allowed_in": "Raman", "gruneisen_parameter": 0.55, "slope_cm-1_per_GPa": 1.5, "kinetic_energy_and_motion": "Ga 100%"}, {"frequency_cm-1": 187, "symmetry": "B2u", "allowed_in": "infrared", "gruneisen_parameter": 1.36, "slope_cm-1_per_GPa": 4.0, "kinetic_energy_and_motion": "Ga 77%, Ca 22%"}, {"frequency_cm-1": 189, "symmetry": "Ag", "allowed_in": "Raman", "gruneisen_parameter": 1.43, "slope_cm-1_per_GPa": 4.3, "kinetic_energy_and_motion": "Ga 64%, Ca 36%"}, {"frequency_cm-1": 200, "symmetry": "B3g", "allowed_in": "Raman", "gruneisen_parameter": 1.38, "slope_cm-1_per_GPa": 4.4, "kinetic_energy_and_motion": "Ca 89%"}, {"frequency_cm-1": 215, "symmetry": "B2u", "allowed_in": "infrared", "gruneisen_parameter": 1.8, "slope_cm-1_per_GPa": 6.1, "kinetic_energy_and_motion": "Ca 60%, Ga 29%"}, {"frequency_cm-1": 219, "symmetry": "B3u", "allowed_in": "infrared", "gruneisen_parameter": 0.92, "slope_cm-1_per_GPa": 3.2, "kinetic_energy_and_motion": "Ni 64%, Ga 34%"}, {"frequency_cm-1": 220, "symmetry": "B3g", "allowed_in": "Raman", "gruneisen_parameter": 0.96, "slope_cm-1_per_GPa": 3.4, "kinetic_energy_and_motion": "Ni 81%, Ga 19%"}, {"frequency_cm-1": 222, "symmetry": "B1u", "allowed_in": "infrared", "gruneisen_parameter": 1.1, "slope_cm-1_per_GPa": 3.9, "kinetic_energy_and_motion": "Ni 61%, Ga 36%"}, {"frequency_cm-1": 228, "symmetry": "Ag", "allowed_in": "Raman", "gruneisen_parameter": 1.84, "slope_cm-1_per_GPa": 6.7, "kinetic_energy_and_motion": "Ca 43%, Ga 41%, Ni 17%"}, {"frequency_cm-1": 231, "symmetry": "B1g", "allowed_in": "Raman", "gruneisen_parameter": 0.9, "slope_cm-1_per_GPa": 3.3, "kinetic_energy_and_motion": "Ni 53%, Ga 44%"}], "bulk_modulus_GPa": 63, "percent_change_of_axes_for_1_percent_of_volume": {"a": 0.15, "b": 0.58, "c": 0.27}}, "structure": {"cell": {"a": 4.012, "b": 10.402, "c": 6.889}, "sites": [["Ca", "4c", 0, 0.055, 0.25], ["Ni", "4c", 0, 0.7815, 0.25], ["Ga", "8f", 0, 0.3345, 0.0574]], "relaxed_in": "r²SCAN", "starting_structure": "a measured one from the Crystallography Open Database"}, "ground_state": {"method": "r²SCAN", "program": "dft", "energy_above_hull_meV_per_atom": 5, "magnetic_order": "none"}, "notes_on_the_results": {"notes": ["If it's really a metal, free electrons largely hide the infrared lines.", "A separate calculation of its harmonic spectrum, by frozen waves, found no imaginary mode at its own wavevectors."]}, "run_times": {"this_property": ["r²SCAN relaxation in a fixed cell, 8 runs (8 atoms, 600 k-points): from 8 s (1 step) to 19 s (4 steps) on 16 vCPUs (AMD EPYC), summing to 97 s.", "r²SCAN DFPT Γ-point phonons with their ground state, 3 runs (8 atoms, 600 k-points): 11 to 12 min each on 16 vCPUs (AMD EPYC), summing to 35 min.", "Together these used 9.9 vCPU-hours."]}}